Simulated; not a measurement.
{"material": "amorphous In₆₆Ga₂₄Sn₁₀ oxide", "nominal_atomic_percent": {"Ga": 9.41, "In": 25.88, "O": 60.78, "Sn": 3.92}, "how_its_cells_were_made": "The learned potential PET-MAD-S 1.6 cooled 6 melts of about 100 atoms (starting temperature 3400 to 3900 K) at 76 to 250 K/ps, with its pressure corrected to DFT's, to 45% of their starting temperature, and then to 300 K in a few ps. VASP, in r²SCAN+rVV10 without spin, then relaxed each glass's atoms and volume at 0 K. Springs kept the hot anions from pairing. So fast a quench leaves more disorder than a real glass has, and the composition may really crystallise or unmix.", "cell": "Number 3 of 6. One cell's values scatter about the glass's.", "atoms_in_the_cell": {"Ga": 9, "In": 27, "O": 62, "Sn": 4}, "structure": {"method": "A learned potential's quench, last relaxed in r²SCAN+rVV10 by our DFT code.", "cubic_cell_side_angstrom": 10.914, "positions_angstrom": {"Ga": [[2.31, 3.69, 10.27], [2.41, 1.11, 5.07], [1.57, 2.55, 2.27], [9.57, 3.63, 5.56], [4.8, 7.38, 7.64], [10.31, 7.52, 4.64], [4.76, 1.87, 9.07], [4.51, 9.56, 10.24], [1.65, 4.46, 5.01]], "In": [[10.17, 3.01, 0.09], [5.83, 7.69, 2.25], [1.7, 0.45, 10.38], [8.5, 6.59, 10.55], [7.75, 2.0, 3.19], [6.93, 10.23, 8.31], [3.84, 10.47, 7.23], [4.0, 4.4, 7.27], [4.81, 4.64, 3.58], [1.42, 7.94, 10.41], [8.73, 10.4, 5.49], [1.02, 9.14, 7.21], [0.51, 5.61, 7.7], [9.16, 1.86, 8.16], [9.73, 9.65, 9.92], [7.51, 0.37, 0.48], [10.52, 0.14, 2.7], [2.64, 9.96, 2.32], [1.37, 5.57, 2.17], [8.51, 5.49, 2.87], [2.97, 7.54, 4.97], [8.74, 7.68, 7.52], [1.32, 2.3, 7.65], [7.15, 3.67, 0.31], [9.69, 8.36, 1.95], [7.4, 4.78, 8.25], [6.35, 2.35, 6.33]], "O": [[1.05, 3.99, 0.78], [8.08, 3.58, 6.68], [2.43, 6.47, 0.51], [5.72, 3.44, 8.16], [4.27, 0.41, 2.16], [3.91, 8.72, 3.35], [3.35, 3.14, 2.77], [6.39, 1.25, 4.62], [10.45, 2.34, 6.59], [5.42, 0.88, 7.61], [6.92, 0.13, 2.41], [5.06, 3.9, 5.5], [1.65, 0.82, 3.42], [6.45, 8.84, 3.92], [9.28, 10.2, 1.02], [8.49, 0.33, 9.47], [5.07, 9.01, 8.43], [6.1, 3.28, 2.24], [3.96, 0.06, 5.11], [9.26, 5.92, 8.55], [9.89, 9.43, 7.07], [0.73, 9.35, 2.08], [2.31, 2.82, 5.76], [8.54, 3.32, 9.54], [6.7, 6.61, 7.36], [1.01, 4.1, 8.98], [3.57, 0.25, 9.29], [0.32, 1.49, 1.27], [2.69, 5.73, 3.86], [0.81, 3.84, 3.42], [7.27, 9.07, 6.44], [5.09, 7.96, 0.23], [6.08, 10.43, 10.27], [7.9, 0.77, 6.91], [2.69, 2.0, 0.4], [10.45, 6.55, 3.0], [6.65, 6.03, 3.84], [0.17, 1.64, 9.39], [6.6, 5.48, 10.26], [1.82, 0.31, 6.74], [9.35, 0.97, 4.14], [3.19, 2.84, 8.61], [8.94, 4.83, 0.89], [10.83, 4.99, 5.76], [10.31, 7.69, 0.05], [8.7, 3.74, 3.94], [8.11, 8.44, 9.37], [4.92, 5.88, 1.89], [5.72, 2.08, 10.69], [3.98, 4.14, 0.0], [0.96, 7.96, 5.37], [9.58, 9.13, 3.96], [4.81, 7.02, 5.8], [2.82, 9.52, 0.22], [0.79, 9.79, 9.4], [8.79, 6.89, 5.49], [3.05, 8.59, 6.89], [0.86, 7.43, 8.46], [4.1, 6.11, 8.78], [7.89, 7.27, 1.64], [8.44, 2.15, 1.14], [2.38, 5.43, 6.52]], "Sn": [[4.5, 6.05, 10.83], [4.47, 2.32, 1.35], [5.43, 10.63, 3.72], [6.75, 7.36, 5.35]]}}, "density": {"method": "The volume that VASP's r²SCAN+rVV10 gave after the learned potential's quench.", "known_error": "It was 4% from the measured density (root mean square) in 45 oxide glasses and dense films.", "g_per_cm3": 6.63}, "thermal_conductivity": {"method": "Calculated by the harmonic theory of Allen and Feldman, in r²SCAN+rVV10 without spin, by our plane-wave PAW DFT code. That relaxed the cell's atoms again at its volume, to 0.003 eV/Å, and found its force constants by perturbation theory, at 500 eV and Γ. They were interpolated to 4×4×4 wavevectors, with the long-ranged forces of the Born charges. A mode's diffusivity sums its couplings to the others by the heat flux, and we gave that sum's delta function a Gaussian's standard deviation of 1 meV, which is four spacings of the lower half of the modes. The modes have Bose–Einstein statistics, and the structure is frozen at every temperature. Anharmonicity, the long free paths of sound waves, any electrons' heat and a film's interfaces are left out.", "known_error": "It usually reads low, and it failed its check on films. For about 55 bulk oxide glasses at room temperature, it gave a median 0.8 of the measured value, and 0.65 to 1.1 for eight in ten. About a quarter of those were measured as diffusivities, which we multiplied by our own heat capacities. For 19 oxide and nitride films the median was 0.8 too, but that range was 0.5 to 1.6, and it predicted the changes between one laboratory's films no better than assuming none. In–Zn and In–Ga–Zn oxides read 0.45 to 0.75, and no oxide of Hf or Zr could be checked. Other temperatures are nearly unchecked, and the cold values can be much lower still, as Si₃N₄'s was at 100 K.", "at_300_k_w_per_m_k": 0.846, "along_x_y_and_z_at_300_k_w_per_m_k": [0.809, 0.812, 0.917], "by_temperature_w_per_m_k": {"100 K": 0.468, "150 K": 0.621, "200 K": 0.726, "250 K": 0.797, "300 K": 0.846, "400 K": 0.904, "500 K": 0.935, "600 K": 0.953}}, "dielectric_response": {"method": "Perturbation theory in r²SCAN+rVV10 by our DFT code, on a shifted 2×2×2 mesh, with the ions' part from the harmonic modes at Γ. One soft mode can dominate that part in a cell.", "known_error": "These weren't themselves checked against measurements. In 356 oxide cells both constants were a median 2% above those of a method in VASP, whose static constant erred by about 25% against measured oxides. That one was 1.6 to 1.8 times too high for five of nine films with much La or Zr, and only 0.4 to 0.6 of the four highest measured constants, those of Nb₂O₅, SrTa₂O₆, LaLuO₃ and a bismuth borate.", "electronic_dielectric_constant": 4.34, "static_dielectric_constant": 19.4, "mean_born_charges_e": {"Ga": 3.04, "In": 3.27, "O": -2.13, "Sn": 4.07}}, "notes_on_the_results": {"remarks": ["1 of the 6 melts showed Bragg peaks at first, and ended amorphous only when cooled again, faster."]}, "run_times": ["r²SCAN+rVV10 relaxation, perturbation theory with a field and Allen–Feldman sums in our DFT code (102 atoms): 569 s on 16 vCPUs (AMD EPYC)."]}